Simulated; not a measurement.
{"formula": "NiAu2Sn4", "space_group": "R-3m", "property": "plasma frequency and Fermi velocity", "method": {"name": "r²SCAN", "program": "The DFT code and BoltzTraP2 26.3.1", "known_error": "In our tests on 28 metals, its plasma frequencies missed the measured ones by 13% in the median and were mostly too high, most of all in the magnets Fe and FeSn, at 1.7 and 2.6 times the measured."}, "notes": ["BoltzTraP2 interpolated the bands from 946 irreducible k-points. The sums over the Fermi surface are at 300 K, without spin–orbit coupling. The plasma frequency is Drude's, unscreened. All electrons are taken to have one mean free path λ, which isn't calculated. Correlations that make electrons heavier are left out.", "The remaining notes are on the crystal's structure and ground state.", "r²SCAN puts grey tin, the reference for Sn, about 0.1 eV per atom too far below white tin, the metal (against the real difference in Mehl et al., arXiv:2010.07168). So a metal's formation energy can be about 0.1 eV too high for each Sn atom, as our fit to measured intermetallics also finds, with a wide scatter. That changes its energy above the hull only where elemental Sn is a competing phase."], "values": {"plasma_frequency_eV": 5.74, "rms_fermi_velocity_1e5_m_per_s": 7.62, "resistivity_times_mean_free_path_1e-16_ohm_m2": 12.4, "lowest_plasma_frequency_eV": 5.04, "highest_plasma_frequency_eV": 6.06, "resistivity_times_mean_free_path_along_best_axis_1e-16_ohm_m2": 11.0, "resistivity_times_mean_free_path_along_worst_axis_1e-16_ohm_m2": 16.6}, "structure": {"cell": {"a": 4.374, "c": 27.853}, "sites": [["Ni", "3a", 0, 0, 0], ["Au", "6c", 0, 0, 0.0928], ["Sn", "6c", 0, 0, 0.2003], ["Sn", "6c", 0, 0, 0.3697]], "relaxed_in": "r²SCAN", "starting_structure": "a calculated one from the Alexandria database"}, "ground_state": {"method": "r²SCAN", "program": "dft", "energy_above_hull_meV_per_atom": 61, "magnetic_order": "none"}, "notes_on_the_results": {"notes": ["The plasma frequency is 6.06 eV in the ab plane and 5.04 along c, with a root mean square of 5.74. On their own k-mesh, these sums have 0.48 states per eV and atom at the Fermi level.", "The resistivity times λ is 11.0 × 10⁻¹⁶ Ω m² in the ab plane and 16.6 along c, with a harmonic mean of 12.4.", "The remaining notes are on the crystal's structure and ground state.", "The crystal's relaxation began in space group C2/m with 7 atoms in the primitive cell, and ended within 0.03 Å of the higher symmetry of space group R-3m.", "Another structure of this formula, one from Alexandria in space group C2/m, lies 53 meV per atom below the crystal."]}, "run_times": {"this_property": ["r²SCAN single point with band energies, 5 runs (7 atoms, 288 k-points): from 9 s (bands at 148 k-points) to 22 s (bands at 320 k-points) on 16 vCPUs (AMD EPYC), summing to 72 s.", "BoltzTraP2, band interpolation and Boltzmann transport, 3 runs (7 atoms, 7 bands): from 14 s (148 irreducible k-points) to 15 s (946 irreducible k-points) on 4 vCPUs (AMD EPYC), summing to 44 s.", "Together these used 22 vCPU-minutes."]}}